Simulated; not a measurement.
{"series": "Knocking O, kicked with any ligands of its own, off bare TiN(100), along the normal, after a modification (N replaced by O)", "what_changes": "the coverage, and with it the site", "about": "These values are gathered from the members' own records, and the series may have further members that aren't given here. A pair of members is compared in the methods that have both. The methods disagree on it if two put it in opposite orders, each by more than any stated margin, and it's otherwise too close to tell if one is within that margin. Signs are counted likewise. A percentage is null where the mean size is within the margin. Agreement between methods doesn't show that they're right.", "quantities": [{"quantity": "the least kick that takes it off, in eV", "methods_and_checks": ["Molecular dynamics in r²SCAN in VASP, on few k-points, with each threshold found to within 3%. Where surfaces are compared, each has one site, chosen for its few bonds to the host, and beside a foreign atom if any is. It needn't be the easiest site. A group's atoms all get the same velocity, and the threshold for a recoil of just one of them could be quite different. A sample was searched again in other functionals. Three thresholds in r²SCAN were checked against electron-beam damage. A threshold's largest part is the energy to free an atom, which was checked by 24 elements' cohesive energies, without zero-point or spin–orbit terms. In r²SCAN those are a mean of 0.36 eV (6%) off, and the differences between elements 0.51 eV (25%), of which 94% have the right sign. The three thresholds meet the marks that were set beforehand, and those differences miss theirs, of 20%. Neither check has a surface of this sort, so it's unchecked."], "members": [{"member": "1 in the cell, or 1.4 per nm²: O from atom 63, with 5 bonds to Ti", "r²SCAN": 8.92, "PBEsol": 9.05, "RPBE": 8.14}, {"member": "2 in the cell, or 2.8 per nm²: O from atom 62, with 5 bonds to Ti", "r²SCAN": 9.05}, {"member": "4 in the cell, or 5.6 per nm²: O from atom 45, with 5 bonds to Ti", "r²SCAN": 9.09}, {"member": "6 in the cell, or 8.4 per nm²: O from atom 44, with 5 bonds to Ti", "r²SCAN": 9.3}, {"member": "8 in the cell, or 11.2 per nm²: O from atom 58, with 4 bonds to Ti", "note": "Its own record lists doubts.", "r²SCAN": 9.07}]}, {"quantity": "the frozen removal energy, in eV", "methods_and_checks": ["In VASP, on few k-points. The energy to take the kicked atoms far away with every atom frozen, theirs and the slab's, as single points on the r²SCAN structure. The slab and the free atoms are each neutral, and each the lowest that a few starting spins led to. The other methods start from r²SCAN's electronic states, and only rVV10 has long-range dispersion. Nothing relaxes, so it's more than a desorption energy. It can't be measured."], "members": [{"member": "1 in the cell, or 1.4 per nm²: O from atom 63, with 5 bonds to Ti", "r²SCAN": 7.98, "r²SCAN+rVV10": 8.1, "PBEsol": 8.3, "RPBE": 7.25}, {"member": "2 in the cell, or 2.8 per nm²: O from atom 62, with 5 bonds to Ti", "r²SCAN": 8.09, "r²SCAN+rVV10": 8.21, "PBEsol": 8.43, "RPBE": 7.38}, {"member": "4 in the cell, or 5.6 per nm²: O from atom 45, with 5 bonds to Ti", "r²SCAN": 8.21, "r²SCAN+rVV10": 8.33, "PBEsol": 8.56, "RPBE": 7.51}, {"member": "6 in the cell, or 8.4 per nm²: O from atom 44, with 5 bonds to Ti", "r²SCAN": 8.44, "r²SCAN+rVV10": 8.56, "PBEsol": 8.89, "RPBE": 7.74}, {"member": "8 in the cell, or 11.2 per nm²: O from atom 58, with 4 bonds to Ti", "note": "Its own record lists doubts.", "r²SCAN": 8.81, "r²SCAN+rVV10": 8.86, "PBEsol": 9.35, "RPBE": 8.3}], "agreement": {"margin": 0.1, "all methods": {"on_each_member's_sign": {"agree": 5, "disagree": 0}, "on_each_pair's_order": {"agree": 10, "disagree": 0}}, "r²SCAN+rVV10 against r²SCAN": {"on_each_member's_sign": {"agree": 5, "disagree": 0}, "on_each_pair's_order": {"agree": 10, "disagree": 0}, "mean_difference": 0.106, "mean_absolute_difference_as_percent_of_the_mean_size": 1.3, "mean_absolute_difference_in_changes_between_members_as_percent_of_their_mean_size": 7.0}, "PBEsol against r²SCAN": {"on_each_member's_sign": {"agree": 5, "disagree": 0}, "on_each_pair's_order": {"agree": 10, "disagree": 0}, "mean_difference": 0.4, "mean_absolute_difference_as_percent_of_the_mean_size": 4.8, "mean_absolute_difference_in_changes_between_members_as_percent_of_their_mean_size": 27.4}, "RPBE against r²SCAN": {"on_each_member's_sign": {"agree": 5, "disagree": 0}, "on_each_pair's_order": {"agree": 10, "disagree": 0}, "mean_difference": -0.67, "mean_absolute_difference_as_percent_of_the_mean_size": 8.1, "mean_absolute_difference_in_changes_between_members_as_percent_of_their_mean_size": 22.4}}}]}